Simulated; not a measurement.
{"formula": "BiMg2MnO6", "space_group": "R3", "property": "band gap", "method": {"name": "HSE06, without phonons or spin–orbit coupling", "program": "dft", "known_error": "In our tests on 44 magnetic insulators of 3d metals, HSE06 missed the measured gap, mostly an edge of absorption, by 0.7 eV on average, and was usually too wide."}, "notes": ["Those differ slightly, which adds to the error of any difference between the runs, and can by itself fail a check.", "The least direct gap is taken within one spin.", "Spin–orbit coupling, which is left out, may narrow or close this gap.", "In our tests on 266 insulators with bismuth, it took 0.45 eV off the gap in the median, and up to 1.7.", "HSE06 can hold up moments and open a false gap in a compound that is really a metal, as many with one d electron or a mixed valence are.", "HSE06 with spin–orbit coupling isn't set up here for magnets.", "Coordinates of k are in the reciprocal axes of the conventional cell.", "The remaining notes are on the crystal's structure and ground state.", "r²SCAN+U can choose the wrong magnetic order, or give one to a crystal that really has none."], "structure": {"cell": {"a": 5.222, "c": 14.027}, "sites": [["Bi", "3a", 0, 0, 0], ["Mg", "3a", 0, 0, 0.21], ["Mg", "3a", 0, 0, 0.7215], ["Mn", "3a", 0, 0, 0.515], ["O", "9b", -0.0018, 0.6427, 0.7835], ["O", "9b", 0.0681, 0.3748, 0.2736]], "relaxed_in": "r²SCAN+U (U = 1.7 eV on Mn)", "starting_structure": "a calculated one from the Alexandria database"}, "values": {"band_gap_eV": 0.65, "gap_type": "between opposite spins", "valence_top_at": "zone-boundary point k = (0, 0, 1.5)", "conduction_bottom_at": "zone-boundary point k = (0, 0.5, 1)", "least_direct_gap_eV": 2.19, "least_direct_gap_at": "Γ", "band_gap_with_spin_orbit_eV": null, "sizes_of_the_largest_moments_within_atomic_spheres_μB": {"Mn": 2.63, "O": 0.18, "Bi": 0.1}}, "ground_state": {"method": "r²SCAN+U", "program": "dft", "energy_above_hull_meV_per_atom": 110, "band_gap_eV": 0.09, "band_gap_with_spin_orbit_eV": 0.09, "magnetic_order": "ferromagnetic"}, "notes_on_the_results": {"notes": ["The valence top is in the minority spin, and the conduction bottom in the other."]}, "run_times": {"this_property": ["HSE06 single point with band energies, 2 runs (10 atoms, 4×4×4 k-mesh, spin-polarised): 30 s (bands at 3 k-points) and 31 s (bands at 2 k-points) on 16 vCPUs (AMD EPYC).", "PBEsol+U single point, 6 runs (10 atoms, 25 k-points, spin-polarised): 7 to 12 s each on 4 vCPUs (AMD EPYC), summing to 57 s.", "PBEsol+U search for the lowest filling of the orbitals (10 atoms, 25 k-points, spin-polarised, light settings): 5 s on 4 vCPUs (AMD EPYC).", "HSE06 single point with band energies (10 atoms, 4×4×4 k-mesh, bands at 2 k-points, spin-polarised): 61 s on 16 vCPUs (AMD EPYC).", "Together these used 37 vCPU-minutes."]}}